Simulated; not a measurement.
{"material": "amorphous Si₇₃Ba₂₁Y₆ oxynitride with 60% N", "family": "silicate glasses and oxynitrides", "design": {"base": "Si", "second": "Ba", "second_percent": 21, "third": "Y", "third_percent": 6, "fourth": null, "fourth_percent": 0, "nitrogen": 60}, "nominal_atomic_percent": {"Ba": 8.92, "N": 34.51, "O": 23.01, "Si": 31.01, "Y": 2.55}, "method": "One cell of this glass, which learned potentials quenched from the melt and DFT then relaxed. One cell's values scatter about the glass's. Springs kept the hot anions from pairing. So fast a quench leaves more disorder than a real glass has, and the composition may really crystallise or unmix. VASP then calculated the cells in r²SCAN+rVV10 at one k-point, without spin. A learned potential proposes how the ions follow a strain or a field, and directions in which it slides are pinned. That can leave one cell's modulus a fifth too high. The moduli are Voigt's averages, an upper bound. Neighbours are counted within 1.32 times the cation's usual distance to its three nearest anions, and their means are over the cations. The mean bond length averages each kind of bond's median. The formation energy is from the elements' crystals and molecules, with no correction. The electrons' responses are plain r²SCAN's. The spectrum is of independent electrons on a finer mesh, with the empty bands raised by HSE06's shift. Tauc's line is fitted where α is 30,000 to 200,000 per cm, and no gap is given where it ends well below the cells' lowest transitions. The index is at 633 nm, from ε∞ in a finite field, with that spectrum's dispersion.", "check_against_measurements": {"summary": "Against measurements on dense films and bulk glasses of oxides and oxynitrides, this method's mean error, and its root-mean-square error in a change, were: density 1% low and 5% (45 cases); Young's modulus 18% low and 21% (29 cases); index 1% high and 3% (34 cases); dielectric constant κ 3% low and 37% (76 cases); Tauc gap 13% low and 23% (31 cases, and 1 with no value). Over amorphous materials of all sorts, they were 1% high and 2% for 50 bond lengths, and 1% high and 13% for 53 coordination numbers. No formation energy or thermal conductivity was compared.", "properties": {"density": {"bar": "met", "least_change_taken_as_resolved": "12%"}, "Young's modulus": {"bar": "missed, with an error in a change of 21% (23% among films), against a bar of 11% and 64% for predicting no change", "least_change_taken_as_resolved": "26%"}, "refractive index": {"bar": "missed, with an error in a change of 4.1% among films, against a bar of 3.5% and 19% for predicting no change", "least_change_taken_as_resolved": "7%"}, "dielectric constant κ": {"bar": "missed, with an error in a change of 37% (45% among films), against a bar of 15% and 90% for predicting no change", "least_change_taken_as_resolved": "45%"}, "Tauc gap": {"bar": "missed, with an error in a change of 23%, against a bar of 9% and 39% for predicting no change", "least_change_taken_as_resolved": "26%"}, "mean bond length": {"bar": "missed, with an error in a change of 2.7% among films, against a bar of 2% and 22% for predicting no change", "least_change_taken_as_resolved": "4%"}, "mean coordination number": {"bar": "missed, with an error in a change of 13% (15% among films), against a bar of 10% and 69% for predicting no change", "least_change_taken_as_resolved": "17%"}}}, "atoms_in_the_cell": {"Ba": 9, "N": 35, "O": 23, "Si": 31, "Y": 3}, "density_g_per_cm3": 3.703, "youngs_modulus_gpa": 102.875, "mean_coordination": 4.837, "mean_bond_length_angstrom": 2.13, "formation_energy_ev_per_atom": -1.934, "static_dielectric_constant": 9.824, "refractive_index": 1.884, "tauc_gap_ev": 4.279, "bulk_modulus_gpa": 78.746, "shear_modulus_gpa": 40.114, "electronic_dielectric_constant": 3.445, "hse06_gap_between_levels_at_gamma_ev": 3.345, "failures": [], "structure_from_the_learned_potential": {"cubic_cell_side_angstrom": 11.329, "positions_angstrom": {"Ba": [[7.261, 5.584, 10.284], [9.431, 9.983, 10.337], [4.508, 6.352, 6.606], [3.926, 9.962, 5.525], [6.661, 10.939, 2.458], [5.801, 7.317, 1.824], [0.207, 10.549, 7.561], [1.554, 4.045, 8.784], [10.612, 8.171, 2.455]], "N": [[10.332, 3.089, 7.945], [7.382, 0.492, 11.217], [2.343, 10.81, 3.244], [6.209, 11.233, 5.155], [10.935, 11.019, 1.054], [4.046, 10.099, 9.892], [9.138, 2.645, 10.605], [3.491, 3.184, 1.311], [2.442, 6.053, 4.784], [3.19, 6.234, 8.792], [4.487, 9.666, 1.629], [9.937, 4.25, 1.637], [7.9, 3.779, 8.164], [5.019, 3.738, 7.941], [9.672, 6.079, 3.717], [8.273, 0.874, 8.569], [1.989, 3.168, 5.433], [9.524, 6.131, 6.734], [3.302, 2.504, 9.858], [3.304, 5.972, 2.051], [1.604, 0.566, 5.715], [6.673, 2.628, 5.757], [2.784, 7.402, 10.986], [9.199, 3.915, 5.584], [5.517, 7.651, 9.822], [2.101, 8.078, 2.473], [1.805, 8.833, 8.719], [0.635, 6.115, 0.98], [2.272, 10.149, 0.453], [7.711, 4.096, 3.392], [4.825, 5.394, 11.209], [1.113, 4.049, 3.075], [9.019, 8.758, 5.396], [11.325, 1.081, 3.545], [1.031, 11.197, 9.864]], "O": [[0.056, 9.904, 4.702], [6.697, 10.204, 9.231], [10.12, 7.775, 11.205], [5.628, 1.279, 9.008], [0.574, 6.547, 9.545], [3.486, 1.584, 7.388], [7.079, 2.97, 1.014], [9.469, 0.068, 5.876], [10.004, 5.206, 10.437], [8.971, 8.648, 8.037], [4.324, 0.785, 0.466], [4.376, 7.738, 4.062], [5.383, 9.132, 7.439], [6.792, 4.997, 6.088], [8.98, 1.403, 1.867], [9.334, 10.578, 3.271], [8.013, 6.148, 1.532], [0.168, 4.847, 5.515], [5.413, 4.547, 2.382], [4.07, 1.618, 4.839], [6.002, 1.996, 3.261], [0.428, 3.603, 0.21], [1.824, 1.413, 0.746]], "Si": [[4.389, 2.32, 8.626], [5.33, 9.161, 9.084], [1.05, 11.192, 4.238], [4.194, 6.59, 10.19], [2.195, 6.906, 1.145], [5.764, 1.48, 4.878], [4.036, 10.524, 0.235], [7.575, 3.914, 5.042], [9.296, 4.309, 7.29], [10.008, 5.432, 5.165], [8.817, 5.2, 2.55], [10.245, 0.446, 2.365], [3.29, 2.055, 0.094], [3.08, 6.917, 3.517], [6.494, 3.364, 2.477], [2.044, 7.32, 9.39], [9.739, 10.182, 4.844], [6.444, 3.675, 7.168], [1.59, 4.645, 4.62], [2.265, 9.965, 9.876], [9.19, 7.791, 6.729], [10.132, 3.817, 11.324], [8.161, 1.831, 0.484], [1.024, 0.05, 0.227], [2.792, 9.632, 2.106], [2.802, 1.79, 5.936], [10.974, 6.488, 10.883], [4.174, 4.697, 1.264], [6.918, 0.494, 9.605], [8.948, 2.421, 8.821], [0.341, 4.524, 1.685]], "Y": [[2.37, 2.118, 2.901], [7.472, 10.586, 6.883], [11.075, 2.396, 5.447]]}}, "structure_relaxed_by_dft": {"cubic_cell_side_angstrom": 11.316, "positions_angstrom": {"Ba": [[7.257, 5.534, 10.295], [9.436, 9.997, 10.315], [4.527, 6.365, 6.575], [3.915, 9.951, 5.528], [6.664, 10.924, 2.441], [5.781, 7.317, 1.82], [0.19, 10.55, 7.551], [1.573, 4.042, 8.734], [10.635, 8.17, 2.454]], "N": [[10.316, 3.057, 7.916], [7.371, 0.493, 11.211], [2.336, 10.797, 3.239], [6.206, 11.207, 5.136], [10.915, 11.003, 1.06], [4.038, 10.071, 9.875], [9.136, 2.633, 10.59], [3.478, 3.174, 1.326], [2.454, 6.042, 4.791], [3.205, 6.239, 8.767], [4.48, 9.665, 1.624], [9.924, 4.251, 1.633], [7.883, 3.759, 8.157], [4.985, 3.742, 7.927], [9.693, 6.072, 3.713], [8.263, 0.861, 8.552], [1.989, 3.17, 5.455], [9.519, 6.125, 6.744], [3.284, 2.505, 9.849], [3.299, 5.963, 2.049], [1.61, 0.557, 5.708], [6.652, 2.632, 5.745], [2.781, 7.39, 10.965], [9.187, 3.913, 5.575], [5.533, 7.639, 9.833], [2.101, 8.071, 2.471], [1.788, 8.83, 8.7], [0.634, 6.116, 0.97], [2.264, 10.133, 0.45], [7.703, 4.109, 3.39], [4.817, 5.381, 11.198], [1.112, 4.048, 3.084], [8.985, 8.741, 5.369], [11.305, 1.078, 3.546], [1.02, 11.187, 9.858]], "O": [[0.052, 9.888, 4.697], [6.691, 10.188, 9.237], [10.111, 7.779, 11.186], [5.625, 1.282, 8.989], [0.58, 6.539, 9.523], [3.484, 1.564, 7.388], [7.079, 2.991, 1.002], [9.47, 0.078, 5.863], [9.999, 5.193, 10.414], [8.93, 8.655, 8.022], [4.327, 0.788, 0.449], [4.371, 7.737, 4.056], [5.387, 9.109, 7.433], [6.785, 4.999, 6.094], [8.963, 1.412, 1.875], [9.313, 10.558, 3.254], [8.01, 6.164, 1.535], [0.176, 4.848, 5.532], [5.404, 4.549, 2.385], [4.072, 1.616, 4.837], [6.007, 1.996, 3.249], [0.44, 3.598, 0.216], [1.824, 1.401, 0.758]], "Si": [[4.379, 2.316, 8.623], [5.334, 9.145, 9.083], [1.044, 11.178, 4.234], [4.198, 6.579, 10.173], [2.196, 6.9, 1.139], [5.765, 1.472, 4.866], [4.032, 10.515, 0.224], [7.563, 3.915, 5.038], [9.278, 4.302, 7.285], [10.004, 5.426, 5.17], [8.816, 5.207, 2.553], [10.226, 0.452, 2.369], [3.285, 2.055, 0.099], [3.072, 6.91, 3.514], [6.493, 3.371, 2.473], [2.047, 7.314, 9.361], [9.716, 10.167, 4.832], [6.42, 3.666, 7.164], [1.587, 4.638, 4.633], [2.257, 9.953, 9.861], [9.161, 7.782, 6.718], [10.129, 3.805, 11.312], [8.153, 1.834, 0.483], [1.015, 0.05, 0.232], [2.791, 9.623, 2.103], [2.802, 1.786, 5.935], [10.964, 6.481, 10.86], [4.164, 4.685, 1.265], [6.91, 0.497, 9.594], [8.936, 2.407, 8.807], [0.342, 4.527, 1.691]], "Y": [[2.352, 2.113, 2.909], [7.46, 10.56, 6.882], [11.042, 2.376, 5.478]]}}, "run_times": ["melt and quench on the learned potential PET-MAD-S 1.6, 6 runs (99 to 101 atoms): 3,997 to 6,481 s each on 4 vCPUs (AMD EPYC, Intel Xeon).", "r²SCAN+rVV10 relaxation in VASP, 6 runs (99 to 101 atoms): 235 to 421 s each on 16 vCPUs (AMD EPYC, Intel Xeon).", "r²SCAN response to a field in VASP, 4 runs (99 to 101 atoms): 773 to 2,256 s each on 16 vCPUs (AMD EPYC, Intel Xeon).", "r²SCAN+rVV10 force constants in VASP, 4 runs (99 to 101 atoms): 433 to 905 s each on 16 vCPUs (AMD EPYC, Intel Xeon).", "r²SCAN+rVV10 elastic constants in VASP, 6 runs (99 to 101 atoms): 647 to 1,151 s each on 16 vCPUs (AMD EPYC, Intel Xeon).", "HSE06 levels in VASP, 4 runs (99 to 101 atoms): 155 to 219 s each on 16 vCPUs (AMD EPYC, Intel Xeon).", "r²SCAN optical spectrum in VASP, 4 runs (99 to 101 atoms): 502 to 793 s each on 16 vCPUs (AMD EPYC, Intel Xeon)."]}